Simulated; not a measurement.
{"material": "amorphous Ge₄₉Si₈Te₂₉Se₁₄", "nominal_atomic_percent": {"Ge": 49.0, "Se": 14.0, "Si": 8.0, "Te": 29.0}, "how_its_cells_were_made": "A learned potential (a NEP) cooled 6 melts of about 100 atoms (starting temperature 1200 K) at 0.7 K/ps, under 0.3 GPa, and another, PET-MAD, annealed them. VASP, in r²SCAN+rVV10 without spin, then relaxed each glass's atoms and volume at 0 K. The melts were cooled under a load, which was chosen to bring six trial glasses near their measured densities. So fast a quench leaves more disorder than a real glass has, and the composition may really crystallise or unmix.", "cell": "Number 6 of 6. One cell's values scatter about the glass's.", "atoms_in_the_cell": {"Ge": 49, "Se": 14, "Si": 8, "Te": 29}, "structure": {"method": "A learned potential's quench, last relaxed in r²SCAN+rVV10 by our DFT code.", "cubic_cell_side_angstrom": 14.081, "positions_angstrom": {"Ge": [[9.58, 6.8, 6.03], [6.41, 10.45, 5.13], [1.16, 8.9, 4.1], [2.53, 11.86, 9.48], [12.65, 1.83, 3.57], [4.62, 9.86, 6.74], [2.32, 0.18, 9.66], [1.87, 7.94, 1.89], [12.83, 3.53, 1.63], [7.38, 12.69, 5.8], [0.46, 7.88, 7.66], [11.53, 8.23, 5.27], [4.1, 3.46, 1.24], [0.49, 5.04, 0.53], [3.99, 2.41, 7.53], [8.57, 11.49, 1.57], [8.09, 4.64, 13.19], [7.29, 0.82, 4.43], [7.44, 2.82, 5.98], [8.47, 6.9, 12.27], [12.21, 1.75, 14.01], [4.86, 7.42, 7.06], [9.01, 4.54, 5.1], [0.3, 0.48, 11.05], [13.57, 2.63, 12.05], [4.87, 1.15, 3.54], [3.82, 4.54, 8.85], [11.99, 1.41, 8.52], [9.82, 10.26, 11.7], [7.25, 1.2, 0.78], [2.72, 8.49, 13.69], [4.8, 11.26, 8.78], [1.08, 7.75, 11.98], [5.58, 6.28, 9.16], [11.39, 9.47, 2.94], [0.04, 5.38, 11.97], [6.38, 13.05, 8.06], [10.89, 14.03, 12.48], [9.98, 2.91, 13.15], [2.51, 10.37, 5.62], [7.92, 6.79, 9.76], [7.75, 8.32, 5.2], [6.82, 8.26, 13.49], [1.02, 14.03, 5.69], [4.67, 7.21, 13.03], [4.37, 4.74, 13.06], [7.4, 9.28, 1.61], [11.3, 7.71, 9.64], [10.5, 1.19, 6.52]], "Se": [[3.35, 10.71, 13.06], [2.64, 12.91, 2.24], [6.73, 12.99, 1.44], [0.86, 13.06, 12.82], [9.76, 5.97, 8.35], [5.97, 6.72, 5.08], [1.18, 1.94, 4.0], [13.19, 14.06, 1.65], [8.74, 7.94, 3.04], [2.51, 8.38, 10.03], [8.55, 0.94, 12.7], [4.37, 13.6, 5.4], [10.36, 8.14, 12.97], [6.24, 3.89, 11.82]], "Si": [[5.67, 1.15, 8.69], [5.93, 9.76, 10.25], [4.63, 7.84, 10.71], [1.25, 0.66, 2.05], [1.91, 1.21, 7.55], [1.61, 11.25, 11.65], [2.53, 12.55, 4.51], [9.03, 4.12, 2.74]], "Te": [[13.6, 9.83, 11.56], [9.6, 11.91, 6.9], [12.72, 13.19, 9.51], [8.63, 12.86, 9.44], [2.64, 5.96, 6.95], [11.41, 3.67, 5.75], [13.32, 6.01, 9.2], [4.89, 3.38, 5.27], [7.66, 2.73, 8.57], [2.05, 2.05, 0.13], [13.52, 7.54, 1.01], [12.52, 13.61, 5.64], [2.46, 4.18, 11.17], [2.45, 5.38, 2.45], [0.92, 11.42, 7.46], [13.7, 10.82, 3.45], [7.9, 9.18, 8.77], [5.19, 9.96, 2.84], [6.99, 4.98, 1.49], [0.12, 2.89, 8.03], [10.93, 5.35, 1.68], [11.95, 9.38, 7.59], [10.05, 11.78, 3.7], [11.22, 3.02, 10.65], [4.56, 0.85, 10.93], [9.31, 1.51, 2.66], [13.79, 6.81, 5.08], [7.05, 10.7, 12.34], [10.6, 11.68, 13.98]]}}, "density": {"method": "The volume that VASP's r²SCAN+rVV10 gave after the learned potential's quench.", "known_error": "It was about 4% under the measured density in 32 chalcogenide glasses and films.", "g_per_cm3": 5.11}, "thermal_conductivity": {"method": "Calculated by the harmonic theory of Allen and Feldman, in r²SCAN+rVV10 without spin, by our plane-wave PAW DFT code. That relaxed the cell's atoms again at its volume, to 0.003 eV/Å, and found its force constants by perturbation theory, at 300 eV and Γ. They were interpolated to 4×4×4 wavevectors. The long-ranged forces of the Born charges are left out in this cell, where the filled and empty levels at that k-point, which may be a defect's, lie within 0.5 eV, and the levels there are smeared by 0.05 eV. A mode's diffusivity sums its couplings to the others by the heat flux, and we gave that sum's delta function a Gaussian's standard deviation of 0.42 meV, which is four spacings of the lower half of the modes. The modes have Bose–Einstein statistics, and the structure is frozen at every temperature. Anharmonicity, the long free paths of sound waves, any electrons' heat and a film's interfaces are left out.", "known_error": "It usually reads low, and it failed its check on changes. For about 35 chalcogenide glasses and films at room temperature, it gave a median of about 0.75 of the measured value, and 0.6 to 1.15 for eight in ten. Most bulk selenides read about 0.7, as did Ge₂Sb₂Te₅, the best-measured film, while one laboratory's films and two Te-rich glasses mostly read high. It followed the changes among bulk Ge–Ga–Se glasses, but among like tellurides it did worse than assuming none. Other temperatures are unchecked, and many such glasses soften or crystallise below 600 K.", "at_300_k_w_per_m_k": 0.18, "along_x_y_and_z_at_300_k_w_per_m_k": [0.172, 0.189, 0.181], "by_temperature_w_per_m_k": {"100 K": 0.161, "150 K": 0.172, "200 K": 0.177, "250 K": 0.179, "300 K": 0.18, "400 K": 0.182, "500 K": 0.182, "600 K": 0.183}}, "run_times": ["r²SCAN+rVV10 relaxation, perturbation theory and Allen–Feldman sums in our DFT code (100 atoms): 913 s on 16 vCPUs (AMD EPYC)."]}